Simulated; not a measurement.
{"formula": "CdSiAs2", "space_group": "I-42d", "property": "relaxed structure and ground state", "method": {"name": "r²SCAN-L", "program": "VASP 6.6.1", "in_general": "The crystal is relaxed with density functional theory in VASP, a plane-wave PAW code, using r²SCAN-L, a meta-GGA functional that takes the density's Laplacian in place of the orbitals' kinetic energy, with spin. DFT starts from a learned potential's guess (PET-MAD or PET-OMat) where that lies near the starting structure, and from the starting structure too where the guess goes far. A few collinear magnetic orders are tried wherever a moment survives, and the relaxation keeps the starting symmetry unless such an order lowers it. All this is at 0 K, for perfectly ordered crystals, without zero-point energy, spin–orbit coupling, a Hubbard U or long-range dispersion forces. VASP gives the energies, forces and stresses, and our own optimiser moves the atoms and the cell, with the stress corrected for the finite cutoff. With moments it converges badly in VASP at these settings. In our tests on 16 small magnets a tenth of its runs failed, and only four crystals had a result after four or more hours on 16 CPUs. Four elements that it doesn't take here converged in it to energies that seem too low by over 0.1 eV per atom, and a compound could do the same.", "caveats": ["In our tests this functional took one or more elements, which it isn't run on, to energies that seem too low by over 0.1 eV per atom. A compound could do the same."]}, "structure": {"cell": {"a": 5.945, "c": 10.943}, "sites": [["Cd", "4a", 0, 0, 0], ["Si", "4b", 0, 0, 0.5], ["As", "8d", 0.2911, 0.25, 0.125]], "relaxed_in": "r²SCAN-L", "starting_structure": "a calculated one from the Materials Project", "before_relaxation": {"space_group": "I-42d", "cell": {"a": 5.915, "c": 10.983}, "sites": [["Cd", "4a", 0, 0, 0], ["Si", "4b", 0, 0, 0.5], ["As", "8d", 0.2907, 0.25, 0.125]]}}, "values": {"volume_Å3_per_atom": 24.18, "density_g_per_cm3": 4.99, "formation_energy_eV_per_atom": -0.157, "band_gap_eV": 0.82, "least_direct_gap_eV": 0.82, "magnetic_order": "none"}, "notes_on_the_results": {"notes": ["Relaxed CdSiAs₂: space group I-42d, 8 atoms in the primitive cell, 24.18 Å³ per atom, 4.99 g/cm³", "Neighbours: Cd has 4 As at 2.66 Å [CdAs₄ tetrahedron, angles 105 to 118°]. Si has 4 As at 2.37 Å [SiAs₄ tetrahedron]. As has 2 Si at 2.37 Å (117° apart) and 2 Cd at 2.66 Å.", "Formation energy: −0.157 eV per atom, from hcp Cd (space group P6_3/mmc), Si (space group Fd-3m) and grey As (space group R-3m).", "Magnetism: no moments survive from a start with parallel spins.", "Band gap (r²SCAN-L): 0.82 eV, direct, at Γ."]}, "run_times": {"this_calculation": ["VASP, r²SCAN-L single point, 3 runs (8 atoms): from 3.1 min (3×3×3 k-mesh, spin-polarised, light settings) to 9.5 min (128 k-points) on 4 vCPUs (AMD EPYC), summing to 19 min.", "The learned potential PET-OMat, finite-difference Hessian to precondition DFT's relaxation (8 atoms): 10 s on 4 vCPUs (AMD EPYC).", "VASP, r²SCAN-L relaxation (8 atoms, 75 k-points, 3 steps): 7.8 min on 16 vCPUs (AMD EPYC).", "VASP, r²SCAN-L single point with band energies (8 atoms, 5×5×5 k-mesh, bands at 73 k-points): 4.5 min on 16 vCPUs (AMD EPYC).", "Together these used 4.5 vCPU-hours."]}}